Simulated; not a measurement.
{"formula": "C16H19NO2S", "space_group": "P-1", "property": "refractive index and optical absorption", "method": {"name": "r²SCAN+rVV10 by independent particles, moved to HSE06's gap, without excitons, local fields, phonons or spin–orbit coupling", "program": "dft", "known_error": "In our tests on three crystals of molecules or rare-gas atoms the refractive index was 6 to 9% too high, partly because their relaxed cells are denser than the measured ones."}, "notes": ["Local fields, which are strong in a molecule or a molecular ion, would lower the index most along its bonds, and can halve the birefringence, though they hardly changed a carbonate's.", "The onsets rest on HSE06's gap, which is too narrow in such crystals, and leave out excitons, which lower a real edge and so take back much of that error, or reverse it. In our two tests, that gap lay 0.3 and 0.4 eV above the measured edge of absorption.", "Coordinates of k are in the reciprocal axes of the conventional cell.", "The remaining notes are on the crystal's structure and ground state.", "In a crystal of molecules, the gap in r²SCAN+rVV10 was typically 35 to 45% narrower than by G₀W₀ in our tests."], "structure": {"cell": {"a": 7.992, "b": 8.304, "c": 10.505, "alpha": 86.66, "beta": 89.47, "gamma": 86.52}, "sites": [["C", "2i", 0.015, 0.2798, 0.0946], ["C", "2i", 0.0772, 0.0022, 0.1684], ["C", "2i", 0.0937, 0.0212, 0.8325], ["C", "2i", 0.1304, 0.1546, 0.1303], ["C", "2i", 0.1558, 0.7448, 0.9018], ["C", "2i", 0.1848, 0.673, 0.5775], ["C", "2i", 0.2009, 0.8662, 0.2086], ["C", "2i", 0.2131, 0.8968, 0.8656], ["C", "2i", 0.233, 0.1761, 0.5336], ["C", "2i", 0.2825, 0.3746, 0.3491], ["C", "2i", 0.3681, 0.6536, 0.6088], ["C", "2i", 0.3468, 0.2728, 0.4496], ["C", "2i", 0.3958, 0.9289, 0.8612], ["C", "2i", 0.3896, 0.4562, 0.2679], ["C", "2i", 0.4374, 0.5588, 0.7129], ["C", "2i", 0.4806, 0.7362, 0.5305], ["H", "2i", 0.0564, 0.3978, 0.0641], ["H", "2i", 0.1122, 0.7303, 0.6529], ["H", "2i", 0.1357, 0.1408, 0.808], ["H", "2i", 0.1392, 0.7531, 0.2254], ["H", "2i", 0.133, 0.5564, 0.5652], ["H", "2i", 0.1671, 0.7477, 0.4893], ["H", "2i", 0.1488, 0.387, 0.3317], ["H", "2i", 0.1544, 0.2544, 0.5928], ["H", "2i", 0.1489, 0.1108, 0.4763], ["H", "2i", 0.2629, 0.1754, 0.1264], ["H", "2i", 0.2994, 0.8486, 0.1372], ["H", "2i", 0.2641, 0.8923, 0.2964], ["H", "2i", 0.3033, 0.0887, 0.5972], ["H", "2i", 0.3394, 0.5302, 0.1873], ["H", "2i", 0.3782, 0.6397, 0.9807], ["H", "2i", 0.4109, 0.0587, 0.8528], ["H", "2i", 0.4304, 0.812, 0.4505], ["H", "2i", 0.4589, 0.8748, 0.7796], ["H", "2i", 0.4626, 0.8797, 0.9464], ["O", "2i", 0.1587, 0.4259, 0.7851], ["O", "2i", 0.4206, 0.35, 0.9067], ["N", "2i", 0.2704, 0.6112, 0.9378], ["S", "2i", 0.3144, 0.4704, 0.8359]], "relaxed_in": "r²SCAN+rVV10", "starting_structure": "a measured one from the Crystallography Open Database"}, "values": {"refractive_index_at_long_wavelengths": 1.75, "electronic_permittivity": 3.08, "refractive_index_at_589_nm": 1.8, "refractive_index_at_589_nm_by_polarisation": {"at 35° from c": 1.61, "at 38° from b": 1.85, "perpendicular to the bc plane": 1.91}, "birefringence_at_long_wavelengths": 0.268, "birefringence_at_589_nm": 0.301, "abbe_number": 24, "onset_of_direct_absorption_at_1_per_μm_eV": 4.35, "onset_above_band_gap_eV": 0.01, "onset_of_direct_absorption_at_10_per_μm_eV": 4.53, "direct_absorption_at_589_nm_per_μm": 0, "efficiency_of_an_ideal_solar_cell_0.5_μm_thick_by_direct_absorption_percent": 0.0}, "ground_state": {"method": "r²SCAN+rVV10", "program": "dft", "energy_above_hull_meV_per_atom": 153, "magnetic_order": "none"}, "notes_on_the_results": {"notes": ["Every transition is moved up by 0.76 eV, which makes the least direct gap 4.35 eV, as in HSE06. That is also its band gap, to within 0.02 eV.", "The transition across r²SCAN+rVV10's least direct gap, at the zone-boundary point k = (0.5, 0, 0), is weak: its Kane energy 2|p|²/m is 0.26 eV, as a mean over polarisations. The first transition at that point whose mean Kane energy is 1 eV or more lies 0.84 eV higher.", "Some polarisation reaches 1 per μm at 4.35 eV, and at 4.66 eV all of them do, a spread of 0.31 eV. The first polarisation lies at 39° from c and the last at 18° from b, 67° apart.", "Up to 11 eV, the mean ε₂, smoothed by 0.1 eV, has peaks of 0.81 at 4.7 eV and 7.0 at 5.5 eV.", "The remaining notes are on the crystal's structure and ground state.", "Its volume ends 8% smaller than in the measured structure from which it began. The calculation leaves out thermal and zero-point expansion."]}, "run_times": {"this_property": ["HSE06 single point with band energies (78 atoms, 8 k-points, bands at 5 k-points): 56 s on 32 vCPUs (Intel Xeon).", "r²SCAN+rVV10 single point with independent-particle optics (78 atoms, 24 k-points, 283 bands, k·p interpolation between the k-points): 2.0 min on 16 vCPUs (Intel Xeon).", "r²SCAN+rVV10 single point with independent-particle optics (78 atoms, 24 k-points, 1 k-point for the optics, 114 empty bands): 27 s on 16 vCPUs (AMD EPYC).", "Together these used 69 vCPU-minutes."]}}